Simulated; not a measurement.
{"film": "amorphous Ga₂O₃", "defect": "one added H", "series": "Added H atoms in amorphous Ga₂O₃, from site to site", "method": "Plane-wave PAW DFT in our DFT code, at the one k-point (¼, ¼, ¼) and at the film's own fixed lattice. r²SCAN found the structures, with the middle of a smooth cutoff at 330 eV in the searches and then at 540 eV. HSE06, DD-PBE0 and HISS are single points at those structures, at 510 eV. DD-PBE0 has 1/ε∞ = 0.307 of exact exchange, by the film's calculated ε∞, and HISS is a double range-separated hybrid. An even number of electrons was relaxed without spin, and then tested for a lower magnetic state in r²SCAN, but in the hybrids only at saddles with a narrow gap. \"HSE06, relaxed\" is no single point, but has each structure converged again in HSE06. At each charge DFT relaxed starting structures about the site, and for a full shell that stayed there a learned potential proposed more. The lowest form at the site was taken, which needn't be the lowest in the cell. Where hops were searched, it then settled, step by step, into any lower minimum that it reaches with its electrons kept, either over less than 0.2 eV or, if that minimum is no hop away, by a way no higher than its lowest hop. Values are for the settled form unless they say otherwise. H was searched throughout one sphere, of radius 3.5 Å about an O, so its forms lie at different places. At +1 it's a hydroxyl. At −1 it was searched as H⁻ on metal, and separately as a hydroxyl beside two electrons that metals trap within 4.2 Å of the H, and a level takes the lower of those in each method unless it says otherwise. That second search mostly began by drawing two metals together as the O between them made way. It had no learned potential, hops or settling, so how fast its form arises is unknown, and charge 0 wasn't started from it. A hop moves an O or H by over 1.5 Å to another site, or changes what an H is bonded to. It keeps any trapped electrons at every minimum and saddle on its way, and in r²SCAN has a barrier back of at least 0.15 eV. Its barrier is r²SCAN's highest saddle over the start, with no zero-point energy or correction for images. Where it has several, those within 0.1 eV of that one were tested too, and some lower ones, as where its prefactor is large. Its rate adds the waiting time over any of them that lengthens the wait by a quarter or more in some method. An untested one may still be the slowest. A rate is along that one way, and counts no time in any minimum but the start. A hop's end may fall further. A single hop may be undone, so these aren't the activation energies of diffusion. Climbing-image nudged elastic bands (NEBs) ran towards the likeliest neighbouring minima. A saddle was sought at each hump, and any that converged was relaxed down both sides, until saddles, or NEBs with no hump, joined the two ends, or a few rounds had run. The lowest hops found are given, with each sort of end in turn. Rates are from harmonic transition-state theory with quantum modes and no thermal expansion, times Skodje and Truhlar's tunnelling factor for a parabolic barrier. A prefactor is one saddle's rate divided by exp(−barrier/kT), so it includes the zero-point energy, which the barrier leaves out. Every method's rate has r²SCAN's prefactor, in which any other mode within 15 cm⁻¹ of zero counts as 15. The modes are the whole cell's, at the lower cutoff. Structures and charges are r²SCAN's. In, Ga and Zn count as bonded to O within 2.65, 2.35 and 2.5 Å, and to H within 2.45, 2.2 and 2.25. A bond to O is broken or made if it passes that by 0.15 Å on both sides. Coordinates are in Å from the O, the vacant site, the H or the middle of two H.", "film's_making": "The film is modelled by 8 cubic, periodic and stoichiometric cells of 180 atoms, with no surface and no hydrogen of their own. A learned potential cooled each from a melt, at 10 K/ps from 1,900 to 700 K, at no pressure. r²SCAN relaxed the cells to zero pressure, though a cube keeps a shear stress of about 1 GPa, and aged them: it put a vacancy (neutral, and +2) or a proton at each O, or a hydride beside each metal atom, relaxed, undid that and relaxed again, and kept any form that was over 0.04 eV lower with no O–O or metal–metal bond. A wider search can still find lower ones. A sputtered or ALD film isn't made so, and its structure may differ.", "known_errors": "At 34 sites r²SCAN's search was repeated with twice the effort and another seed. Of their 50 lowest barriers, 37 stayed within 0.05 eV. The rest moved by a median of 24%, and three several-fold, mostly as the defect began in another form. At the full cutoff and with opposite finite differences, 12 hops' r²SCAN prefactors moved by 0.08 of a decade (root mean square; 20%), but the harmonic approximation itself wasn't tested. Converged again in cells eight times as large, in r²SCAN at the lower cutoff, 61 barriers moved by 0.10 eV (root mean square; 12% of their mean), and most where the defect rearranges the film widely. Nine more had saddles whose filled level lay over r²SCAN's conduction edge or within 0.3 eV of it, and at least four of those ionised. Even with their electrons kept at the defect, the nine fell by 25% on average (17% in HSE06 at those structures), and two by over 75%. At the same structures, 31 r²SCAN barriers differed in VASP by 0.05 eV (root mean square; 6%). Against the RPA at the same structures, 36 barriers of defects with H were on average 12% lower in r²SCAN, and 7 to 8% in HSE06 and DD-PBE0, while HISS's scattered by 12%. For 24 of bare vacancies, the root mean square difference was 5% in HSE06 and DD-PBE0, 10% in r²SCAN and 14% in HISS. ", "lab_check": "We found no measurement of single hops in a film, or of H⁻'s, so only H⁺'s long-range diffusion was tested. For H⁺ in crystalline In₂O₃, HSE06's diffusivity at 450 °C was 6 times the measured one, within our bar of 30 times, but its activation energy was 44% (0.21 eV) too high, which misses our bar of 25%. In amorphous InGaZnO₄, HSE06's diffusivity (a geometric mean of eight cells) was off from four measured ones by a factor of 12 (from the logarithms' root mean square), within the bar of 30, being about 12 times too low at 100 °C and 19 times too high at 400. Its activation energy was 54% (0.44 eV) over the slope through those four, which misses the bar of 25%, and the other methods' were 46 to 68% over. The search was widened after the first comparison, in which HSE06 had a factor of 14 and 61%. The four are from one study, by way of a later paper's figure, of films rich in H whose ratio we took to be 1:1:1, and don't lie on one line: deuterium's slope up to 200 °C is 0.89 eV, and H's from 300 °C is 1.29. In crystalline ZnO, where we set no bar as measured slopes disagree, HSE06's diffusivity at 300 °C was about 85 times two measured ones, which traps may lower. Models of films' anneals and transistors' drift that were built on like calculations have missed their tests against measurements.", "cell": {"atoms": "Ga72 O108", "side_Å": 12.88, "film's_density_g/cm³": 5.26}, "site": "cell 2, site 154, an O that was chosen at random, apart from its cell's others", "charges": [{"charge": "+1", "start": {"hydrogen_is": "a hydroxyl", "hydrogen": [{"nearest_O_Å": 0.968, "next_O_Å": 2.74, "between_those_O_Å": 2.74, "nearest_O's_metals": "Ga at 1.94 Å (5 O), Ga at 1.97 Å (5 O)", "Bader_charge_e": 0.6}]}, "search": "17 relaxations at neighbouring places, 33 NEBs and 36 saddles", "hops": [{"hop": "the proton moves to another O", "saddles_on_the_way": 1, "H_moves_Å": [0.95], "film's_change": {"furthest_move": "O by 0.85 Å", "move_over_0.5_Å": "2 O", "bonds_broken": "2 Ga–O", "bonds_made": "1 Ga–O"}, "saddle": {"its_unstable_mode_moves_most": "H", "hydrogen": [{"nearest_O_Å": 1.208, "next_O_Å": 1.26, "between_those_O_Å": 2.44, "nearest_O's_metals": "Ga at 1.87 Å (5 O), Ga at 1.91 Å (5 O)", "Bader_charge_e": 0.61}], "atoms_within_3.5_Å_of_the_moving_H_xyz": "H 0.00 0.00 0.00; O -1.11 -0.45 0.18; O 1.02 0.74 -0.02; Ga -0.07 1.94 1.11; Ga -2.12 0.60 -1.05; O -1.23 2.14 -0.32; Ga -1.38 -0.73 2.00; O -0.04 0.69 2.51; Ga 1.76 0.84 -1.76; O -1.11 0.32 -2.67; O 2.31 -1.01 -1.46; Ga 1.30 -0.47 2.85; O 0.04 -1.86 2.76; Ga 3.25 -1.14 0.10", "imaginary_wavenumber_cm⁻¹": 889}, "end": {"hydrogen_is": "a hydroxyl", "hydrogen": [{"nearest_O_Å": 0.992, "next_O_Å": 1.81, "between_those_O_Å": 2.71, "nearest_O's_metals": "Ga at 1.94 Å (5 O), Ga at 2.03 Å (5 O)", "Bader_charge_e": 0.61}]}, "end_over_the_start_eV": {"r²SCAN": 0.56, "HSE06": 0.57, "DD-PBE0": 0.56, "HISS": 0.54, "HSE06, relaxed": 0.57}, "barrier_eV": {"r²SCAN": 0.75, "HSE06": 0.79, "DD-PBE0": 0.83, "HISS": 0.88, "HSE06, relaxed": 0.79}, "barrier's_range_across_methods": {"eV": 0.13, "percent_of_their_mean": 16}, "zero-point_change_eV": -0.12, "rates": {"100 °C": {"prefactor_THz": 290.0, "log10_of_the_rate_per_second": {"r²SCAN": 4.3, "HSE06": 3.7, "DD-PBE0": 3.3, "HISS": 2.6, "HSE06, relaxed": 3.7}, "range_in_decades": 1.7, "H's_rate_over_D's": 3.9}, "250 °C": {"prefactor_THz": 88.0, "log10_of_the_rate_per_second": {"r²SCAN": 6.7, "HSE06": 6.3, "DD-PBE0": 6.0, "HISS": 5.5, "HSE06, relaxed": 6.3}, "range_in_decades": 1.2, "H's_rate_over_D's": 2.8}, "400 °C": {"prefactor_THz": 47.0, "log10_of_the_rate_per_second": {"r²SCAN": 8.1, "HSE06": 7.7, "DD-PBE0": 7.5, "HISS": 7.1, "HSE06, relaxed": 7.7}, "range_in_decades": 1.0, "H's_rate_over_D's": 2.3}}}, {"hop": "the proton moves to another O", "saddles_on_the_way": 1, "H_moves_Å": [1.91], "film's_change": {"furthest_move": "O by 0.68 Å", "move_over_0.5_Å": "1 O", "bonds_made": "1 Ga–O"}, "saddle": {"its_unstable_mode_moves_most": "H", "hydrogen": [{"nearest_O_Å": 1.267, "next_O_Å": 1.33, "between_those_O_Å": 2.59, "nearest_O's_metals": "Ga at 1.86 Å (4 O), Ga at 2.01 Å (5 O)", "Bader_charge_e": 0.62}], "atoms_within_3.5_Å_of_the_moving_H_xyz": "H 0.00 0.00 0.00; O 1.16 -0.08 -0.50; O -1.25 0.13 0.42; O 1.13 2.29 0.39; Ga 1.44 1.71 -1.38; Ga 2.61 -0.37 0.62; Ga -2.42 1.24 -0.64; Ga -1.77 -0.02 2.24; O -1.56 1.05 -2.33; O -0.45 1.38 2.78; O -1.56 2.79 0.12; Ga -0.42 2.76 1.57; O 0.02 -1.43 -2.90; O -0.44 -1.13 3.15; O 2.30 -0.31 2.46; O 1.02 -3.23 -0.48; Ga 0.81 0.25 3.37", "imaginary_wavenumber_cm⁻¹": 1412}, "end": {"hydrogen_is": "a hydroxyl", "hydrogen": [{"nearest_O_Å": 0.97, "next_O_Å": 2.37, "between_those_O_Å": 2.75, "nearest_O's_metals": "Ga at 1.88 Å (4 O), Ga at 2.16 Å (5 O)", "Bader_charge_e": 0.61}]}, "end_over_the_start_eV": {"r²SCAN": 0.25, "HSE06": 0.23, "DD-PBE0": 0.19, "HISS": 0.14, "HSE06, relaxed": 0.23}, "barrier_eV": {"r²SCAN": 1.22, "HSE06": 1.3, "DD-PBE0": 1.4, "HISS": 1.54, "HSE06, relaxed": 1.3}, "barrier's_range_across_methods": {"eV": 0.31, "percent_of_their_mean": 23}, "zero-point_change_eV": -0.17, "rates": {"100 °C": {"prefactor_THz": 11000.0, "log10_of_the_rate_per_second": {"r²SCAN": -0.5, "HSE06": -1.5, "DD-PBE0": -2.9, "HISS": -4.7, "HSE06, relaxed": -1.5}, "range_in_decades": 4.2, "H's_rate_over_D's": 12.2}, "250 °C": {"prefactor_THz": 950.0, "log10_of_the_rate_per_second": {"r²SCAN": 3.2, "HSE06": 2.5, "DD-PBE0": 1.5, "HISS": 0.2, "HSE06, relaxed": 2.4}, "range_in_decades": 3.0, "H's_rate_over_D's": 4.2}, "400 °C": {"prefactor_THz": 350.0, "log10_of_the_rate_per_second": {"r²SCAN": 5.4, "HSE06": 4.8, "DD-PBE0": 4.1, "HISS": 3.1, "HSE06, relaxed": 4.8}, "range_in_decades": 2.4, "H's_rate_over_D's": 2.9}}}, {"hop": "the proton moves to another O", "saddles_on_the_way": 2, "H_moves_Å": [4.34], "film's_change": {"furthest_move": "O by 0.76 Å", "move_over_0.5_Å": "1 O and 1 Ga", "bonds_broken": "1 Ga–O", "bonds_made": "1 Ga–O"}, "saddle": {"its_unstable_mode_moves_most": "H", "hydrogen": [{"nearest_O_Å": 1.263, "next_O_Å": 1.27, "between_those_O_Å": 2.52, "nearest_O's_metals": "Ga at 1.82 Å (4 O), Ga at 2.00 Å (6 O), Ga at 2.19 Å (5 O)", "Bader_charge_e": 0.6}], "atoms_within_3.5_Å_of_the_moving_H_xyz": "H 0.00 0.00 0.00; O -0.77 0.94 0.34; O 0.56 -1.10 -0.29; Ga -1.56 -0.33 1.38; Ga 0.80 -0.65 -2.06; O 0.10 -0.89 2.16; O -0.87 0.26 -2.25; O 2.00 0.77 -1.37; O 1.67 1.33 1.41; Ga 1.35 -1.94 1.23; O -2.17 -1.65 0.29; Ga -1.66 1.85 -1.20; Ga 0.53 2.64 0.83; Ga 3.01 0.62 0.14; O 0.10 2.93 -0.97; Ga -0.87 -3.03 -0.51; O 2.92 -0.90 1.14; O -0.56 -2.33 -2.23; Ga 1.41 2.34 -2.08", "imaginary_wavenumber_cm⁻¹": 1216}, "end": {"hydrogen_is": "a hydroxyl", "hydrogen": [{"nearest_O_Å": 0.984, "next_O_Å": 1.78, "between_those_O_Å": 2.65, "nearest_O's_metals": "Ga at 1.82 Å (4 O), Ga at 1.97 Å (6 O)", "Bader_charge_e": 0.61}]}, "end_over_the_start_eV": {"r²SCAN": 0.21, "HSE06": 0.21, "DD-PBE0": 0.17, "HISS": 0.17, "HSE06, relaxed": 0.21}, "barrier_eV": {"r²SCAN": 1.28, "HSE06": 1.33, "DD-PBE0": 1.34, "HISS": 1.4, "HSE06, relaxed": 1.33}, "barrier's_range_across_methods": {"eV": 0.12, "percent_of_their_mean": 9}, "zero-point_change_eV": -0.08, "rates": {"100 °C": {"prefactor_THz": 160.0, "log10_of_the_rate_per_second": {"r²SCAN": -3.1, "HSE06": -3.8, "DD-PBE0": -3.8, "HISS": -4.7, "HSE06, relaxed": -3.8}, "range_in_decades": 1.6, "H's_rate_over_D's": 6.5}, "250 °C": {"prefactor_THz": 37.0, "log10_of_the_rate_per_second": {"r²SCAN": 1.3, "HSE06": 0.7, "DD-PBE0": 0.7, "HISS": 0.1, "HSE06, relaxed": 0.7}, "range_in_decades": 1.1, "H's_rate_over_D's": 3.4}, "400 °C": {"prefactor_THz": 19.0, "log10_of_the_rate_per_second": {"r²SCAN": 3.7, "HSE06": 3.3, "DD-PBE0": 3.3, "HISS": 2.8, "HSE06, relaxed": 3.3}, "range_in_decades": 0.9, "H's_rate_over_D's": 2.6}}}]}, {"charge": "−1", "start": {"hydrogen_is": "H on metal", "hydrogen": [{"nearest_O_Å": 2.572, "its_metals": "Ga at 1.54 Å (3 O)", "Bader_charge_e": -0.38}]}, "search": "22 relaxations at neighbouring places, 19 NEBs and 20 saddles", "ionising": "It can give electrons to the conduction band, as it becomes a hydroxyl. In r²SCAN the lowest such way found has its top 1.71 eV over the start. That is only an upper bound, and has no rate, since the band lies well over its true edge at this k-point.", "hops": [{"hop": "from H on metal to a hydroxyl", "saddles_on_the_way": 1, "H_moves_Å": [1.52], "film's_change": {"furthest_move": "O by 0.78 Å", "move_over_0.5_Å": "3 O and 1 Ga", "bonds_broken": "1 Ga–O", "bonds_made": "1 Ga–O"}, "saddle": {"its_unstable_mode_moves_most": "H", "hydrogen": [{"nearest_O_Å": 1.324, "next_O_Å": 2.8, "between_those_O_Å": 2.6, "nearest_O's_metals": "Ga at 1.88 Å (5 O), Ga at 1.89 Å (5 O)", "its_metals": "Ga at 1.94 Å (3 O)", "Bader_charge_e": 0.21}], "atoms_within_3.5_Å_of_the_moving_H_xyz": "H 0.00 0.00 0.00; O -0.37 1.03 0.75; Ga 0.77 -1.40 -1.10; Ga -1.15 2.33 -0.37; O -2.62 0.82 -0.54; Ga -0.50 0.98 2.62; O -0.23 2.13 -2.02; O -2.48 -1.67 0.07; Ga -0.27 0.53 -2.93; Ga -2.93 -0.08 1.08; O -1.81 -0.44 2.51; O 1.39 -0.41 -2.79; O 2.28 -2.20 -0.22; O 3.09 0.87 -0.73; O -1.77 -0.52 -2.92", "imaginary_wavenumber_cm⁻¹": 1339}, "end": {"hydrogen_is": "a hydroxyl", "hydrogen": [{"nearest_O_Å": 0.991, "next_O_Å": 2.66, "between_those_O_Å": 2.64, "nearest_O's_metals": "Ga at 1.92 Å (5 O), Ga at 1.94 Å (5 O)", "Bader_charge_e": 0.57}], "trapped_electrons": {"of_the_highest_filled_level": "Ga with 3 O has 35% (and gains 1.00 e), Ga with 4 O has 5% (and gains 0.10 e)", "closest_of_those_metals": "Ga–Ga at 2.70 Å, against 3.42 in the perfect film"}}, "end_over_the_start_eV": {"r²SCAN": 1.0, "HSE06": 1.01, "DD-PBE0": 1.12, "HISS": 1.31, "HSE06, relaxed": 1.01}, "barrier_eV": {"r²SCAN": 1.38, "HSE06": 1.47, "DD-PBE0": 1.6, "HISS": 1.82, "HSE06, relaxed": 1.47}, "barrier's_range_across_methods": {"eV": 0.44, "percent_of_their_mean": 28}, "zero-point_change_eV": -0.14, "rates": {"100 °C": {"prefactor_THz": 2200.0, "log10_of_the_rate_per_second": {"r²SCAN": -3.3, "HSE06": -4.5, "DD-PBE0": -6.3, "HISS": -9.2, "HSE06, relaxed": -4.5}, "range_in_decades": 5.9, "H's_rate_over_D's": 4.5}, "250 °C": {"prefactor_THz": 460.0, "log10_of_the_rate_per_second": {"r²SCAN": 1.3, "HSE06": 0.5, "DD-PBE0": -0.8, "HISS": -2.9, "HSE06, relaxed": 0.5}, "range_in_decades": 4.2, "H's_rate_over_D's": 2.5}, "400 °C": {"prefactor_THz": 240.0, "log10_of_the_rate_per_second": {"r²SCAN": 4.0, "HSE06": 3.4, "DD-PBE0": 2.4, "HISS": 0.8, "HSE06, relaxed": 3.4}, "range_in_decades": 3.3, "H's_rate_over_D's": 2.0}}}, {"hop": "H moves among the metals", "saddles_on_the_way": 2, "H_moves_Å": [1.79], "film's_change": {"furthest_move": "Ga by 1.12 Å", "move_over_0.5_Å": "2 Ga and 3 O", "bonds_broken": "1 Ga–O", "bonds_made": "3 Ga–O"}, "saddle": {"its_unstable_mode_moves_most": "H", "hydrogen": [{"nearest_O_Å": 2.666, "its_metals": "Ga at 1.81 Å (3 O), Ga at 1.94 Å (4 O)", "Bader_charge_e": -0.46}], "atoms_within_3.5_Å_of_the_moving_H_xyz": "H 0.00 0.00 0.00; Ga 0.48 -1.02 -1.42; Ga -0.45 1.02 1.59; O 1.99 -1.67 -0.61; O -1.60 2.06 0.61; O -0.43 -2.76 -0.10; O 0.86 0.28 -2.69; O -2.70 -0.88 -0.41; O -2.06 0.15 2.10; O 0.80 0.27 2.87; Ga 1.31 -2.80 0.68; Ga -3.13 0.83 0.63; O 2.75 1.51 -1.10; O 0.51 2.65 2.11; Ga -2.33 -2.54 0.39", "imaginary_wavenumber_cm⁻¹": 144}, "end": {"hydrogen_is": "H on metal", "hydrogen": [{"nearest_O_Å": 2.692, "its_metals": "Ga at 1.56 Å (4 O)", "Bader_charge_e": -0.41}]}, "end_over_the_start_eV": {"r²SCAN": 1.08, "HSE06": 1.02, "DD-PBE0": 0.99, "HISS": 0.97, "HSE06, relaxed": 1.02}, "barrier_eV": {"r²SCAN": 1.52, "HSE06": 1.53, "DD-PBE0": 1.57, "HISS": 1.65, "HSE06, relaxed": 1.54}, "barrier's_range_across_methods": {"eV": 0.13, "percent_of_their_mean": 8}, "zero-point_change_eV": -0.07, "other_saddles_that_slow_it": [{"over_r²SCAN's_highest_eV": {"r²SCAN": -0.09, "HSE06": -0.14, "DD-PBE0": -0.17, "HISS": -0.23}, "imaginary_wavenumber_cm⁻¹": 91, "zero-point_change_eV": -0.01, "prefactor_THz": {"100 °C": 13.0, "250 °C": 14.0, "400 °C": 15.0}}], "rates": {"100 °C": {"prefactor_THz": 59.0, "log10_of_the_rate_per_second": {"r²SCAN": -6.9, "HSE06": -7.0, "DD-PBE0": -7.5, "HISS": -8.5, "HSE06, relaxed": -7.0}, "range_in_decades": 1.6, "H's_rate_over_D's": 1.5}, "250 °C": {"prefactor_THz": 39.0, "log10_of_the_rate_per_second": {"r²SCAN": -1.2, "HSE06": -1.2, "DD-PBE0": -1.6, "HISS": -2.3, "HSE06, relaxed": -1.3}, "range_in_decades": 1.1, "H's_rate_over_D's": 1.3}, "400 °C": {"prefactor_THz": 31.0, "log10_of_the_rate_per_second": {"r²SCAN": 1.9, "HSE06": 1.9, "DD-PBE0": 1.7, "HISS": 1.1, "HSE06, relaxed": 1.9}, "range_in_decades": 0.8, "H's_rate_over_D's": 1.2}}, "notes": ["Its rates, and H's over D's (in r²SCAN), count the other saddle given too, while the barrier and the prefactor beside them are those of r²SCAN's highest alone. A height over it is from single points at both saddles, as the search left them, with spin tested only at a narrow gap. Relaxed HSE06 takes HSE06's."]}]}], "note_on_the_runs": "A run of rough relaxations has up to four, with the time of all and the steps of the longest.", "run_times": ["rough r²SCAN relaxations of a search, in our DFT code, 11 runs (181 atoms): 137 to 591 s each on 8 vCPUs (AMD EPYC).", "rough r²SCAN bands, with their saddles and descents, in our DFT code, 52 runs (181 atoms): 103 to 1,619 s each on 8 vCPUs (AMD EPYC, Intel Xeon).", "r²SCAN saddle search and single point, in our DFT code, 6 runs (181 atoms): 282 to 705 s each on 8 vCPUs (AMD EPYC).", "single points in HSE06, DD-PBE0, HISS, with the search for lower states, in our DFT code, 10 runs (181 atoms): 38 to 60 s each on one H200.", "HSE06 saddle search and single point, in our DFT code, 5 runs (181 atoms): 25 to 34 s each on one H200.", "r²SCAN relaxation and single point, in our DFT code, 5 runs (181 atoms): 226 to 271 s each on 8 vCPUs (AMD EPYC).", "HSE06 relaxation and single point, in our DFT code, 5 runs (181 atoms): 20 to 27 s each on one H200.", "the whole cell's rough r²SCAN force constants, by finite differences, in our DFT code, 6 runs (181 atoms): 166 to 225 s each on one H200.", "the whole cell's rough r²SCAN force constants, by finite differences, in our DFT code, 2 runs (181 atoms): 188 to 202 s each on one H100.", "single points in r²SCAN, HSE06, DD-PBE0, HISS, with the search for lower states, in our DFT code, 2 runs (181 atoms): 39 s each on one H100."]}